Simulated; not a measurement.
{"formula": "CdSO4", "space_group": "Pmn2_1", "property": "band gap", "method": {"name": "HSE06, without phonons or spin–orbit coupling, but for the values that name the coupling", "program": "dft"}, "notes": ["Coordinates of k are in the reciprocal axes of the conventional cell."], "values": {"band_gap_eV": 5.26, "gap_type": "indirect", "valence_top_at": "zone-boundary point k = (0, 0.5, 0)", "conduction_bottom_at": "Γ", "least_direct_gap_eV": 5.57, "least_direct_gap_at": "Γ", "band_gap_with_spin_orbit_eV": 5.26}, "structure": {"cell": {"a": 6.578, "b": 4.712, "c": 4.741}, "sites": [["Cd", "2a", 0, 0.1389, 0], ["S", "2a", 0, 0.666, 0.478], ["O", "2a", 0, 0.3593, 0.4181], ["O", "2a", 0, 0.7005, 0.7879], ["O", "4b", 0.1796, 0.8066, 0.3478]], "relaxed_in": "r²SCAN", "starting_structure": "a measured one from the Crystallography Open Database"}, "ground_state": {"method": "r²SCAN", "program": "dft", "energy_above_hull_meV_per_atom": 0, "band_gap_eV": 4.0, "magnetic_order": "none"}, "notes_on_the_results": {"notes": ["Spin–orbit coupling doesn't change the gap in r²SCAN on this structure, and so is taken not to change HSE06's."], "on_the_method": {"known_error": "In our tests on crystals other than halides to which it gave 4 to 6 eV, HSE06 missed 14 measured band gaps by 0.4 eV on average, nearly always too narrow, and 28 edges of absorption by as much, either way."}}, "run_times": {"this_property": ["HSE06 single point with band energies (12 atoms, 32 k-points, bands at 1 k-point): 17 s on 16 vCPUs (AMD EPYC).", "r²SCAN+SOC single point with band energies (12 atoms, 72 k-points, with a search for the band edges over many further k-points): 24 s on 16 vCPUs (AMD EPYC).", "Together these used 11 vCPU-minutes.", "Of these, the runs added for a study of the band edges with spin–orbit coupling (methods run: r²SCAN+SOC) used 6.4 vCPU-minutes.", "A calculation may also rest on runs that weren't added for it."]}}